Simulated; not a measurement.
{"material": "Im-3m Mo(110) on Pbcn FeAl₃Si₂(110)", "family": "joints between two conductors", "design": {"substrate": "FeAl3Si2", "film": "Mo", "fit": 1}, "method": "One abrupt interface between two stoichiometric slabs in vacuum, at 0 K, with the film strained to the substrate. Indices are on the axes of each space group's standard setting. Each crystal was relaxed beforehand in r²SCAN+rVV10 in VASP. The learned potential PET-MAD ranked its faces and endings, and with D3 chose the arrangement, and but for magnetic metals and some other magnets set the film's thinning and inner displacements and each slab's far face, which DFT holds as they are. r²SCAN+rVV10 in our DFT code (PAW, 480 eV, dipole correction) relaxed up to 6 Å on each side of the interface, and the same atoms of each slab alone, for up to three pairs of endings. The values are those of the pair with the highest work of separation less the cost of its two cuts, which is the potential's less what the bare slabs gain in DFT.", "check_against_measurements": {"summary": "The works were compared with published values for 30 pairs. The 6 pairs of solid elements, whose values rest on estimated surface energies, were 0.27 J/m² off (root mean square), but the 24 of a metal on a carbide, nitride or boride, mostly measured as liquid drops and then raised by 28% (the median by which the solid metals' calculated surface energies exceed their liquids' measured surface tensions), were 1.3 J/m² too high on average, and their differences hardly beat predicting none (1.15 against 1.26 J/m²). The work functions of 41 faces, nearly all of elements, were 0.31 eV off, and 0.11 eV too low on average. Works between other compounds, and the distance, are unchecked. About a fifth of the library was added after this comparison: most of its magnets, ordered alloys and semimetals, every crystal of over 24 atoms, and those with Pr, Nd or a noble gas.", "properties": {"work of separation": {"bar": "missed, with an error in a change of 1.18 J/m², against a bar of 0.45 and 1.44 for predicting no change", "least_change_taken_as_resolved": "1.45 J/m²"}, "contact potential": {"bar": "missed, with an error in a change of 0.41 eV, against a bar of 0.30 and 0.82 for predicting no change", "least_change_taken_as_resolved": "0.45 eV"}}}, "warnings": ["Nothing tests how far the two crystals would react in time, or whether this interface could be grown. Other faces, endings or oxygen contents can give very different values."], "substrate": {"formula": "FeAl3Si2", "space_group": "Pbcn", "lattice_lengths_A": [6.012, 6.014, 9.382], "face": "(110)", "cells_in_the_ending": 1, "outer_planes_before_relaxing": "Al₄Si₄, Al₂Si₂ at 1.3 Å, Fe₄Al₄ at 2.2 Å, Al₂Si₂ at 3.0 Å", "on_the_relaxed_bare_face": "each element's outermost atom lies at a depth of 0.0 Å for Si, 0.0 Å for Al and 2.3 Å for Fe", "bare_work_function_eV": 4.63}, "film": {"formula": "Mo", "space_group": "Im-3m", "lattice_lengths_A": [3.149, 3.149, 3.149], "face": "(110)", "cells_in_the_ending": 1, "outer_planes_before_relaxing": "Mo, Mo at 2.2 Å", "note": "The lattice lengths are the unstrained crystal's, and the bare levels the strained film's.", "bare_work_function_eV": 4.89}, "fit": "12 cells of Mo(110) on 1 of FeAl₃Si₂(110), with [1-10] along [1-10], in 79.8 Å² and 144 atoms; the film is strained by −0.7% and −4.5% in the plane and +2.1% along its normal", "values": {"work_of_separation_J_per_m2": 3.87, "shortest_distance_across_A": 2.47, "contact_potential_eV": 0.26}, "standard_errors": {"work_of_separation_J_per_m2": 0.06, "contact_potential_eV": 0.1, "shortest_distance_across_A": 0.01}, "definitions": {"work_of_separation_J_per_m2": "The energy to part the interface into two relaxed slabs, with the film still strained.", "shortest_distance_across_A": "The shortest distance between an atom of the substrate and one of the film.", "contact_potential_eV": "The film's work function less the substrate's, on the bare faces that join.", "standard_errors": "Rough allowances for tied endings, a field in a slab, charge in r²SCAN's bands or a semimetal's gap on the k-mesh. They aren't statistical, and leave out the method's own error."}, "search": ["the learned potential PET-MAD, with D3's dispersion, relaxed 32 placings of 2 pairs of endings, and has a work of separation of 4.23 J/m² for this one", "FeAl₃Si₂ ends, before relaxing and in one cell of its face, in Al₄Si₄, Al₂Si₂ at 1.3 Å, Fe₄Al₄ at 2.2 Å, Al₂Si₂ at 3.0 Å"], "other_endings": ["in the same DFT with FeAl₃Si₂ ending in Al₂Si₂, Fe₄Al₄ at 1.0 Å, Al₂Si₂ at 1.8 Å, which ranks 0.11 J/m² behind: contact potential +0.46 eV and work of separation 3.74 J/m², with a bare work function of 4.43 eV for FeAl₃Si₂ and Mo–Si nearest across (its joined cell's furthest atom, of Al, moved 0.69 Å)", "another pair of endings ties with the first, in this ranking or in the potential's alone, so its values could have come first"], "bonding": "shortest distance across 2.47 Å (Mo–Si, the film's atom first); contacts within 1.17 times their covalent radii and 0.7 Å of both atoms' shortest: Mo–Si 18.8 per nm² at 2.47–3.10 Å, Mo–Al 22.6 per nm² at 2.59–2.91 Å", "structure": {"cell_A": [[8.503, 0.0, 0.0], [0.0, 9.382, 0.0], [0.0, 0.0, 38.4]], "symbols": "Al Al Si Si Fe Fe Al Al Al Al Fe Fe Si Si Al Al Si Si Al Al Al Al Si Si Al Al Si Si Fe Fe Al Al Al Al Fe Fe Si Si Al Al Si Si Al Al Al Al Si Si Al Al Si Si Fe Fe Al Al Al Al Fe Fe Si Si Al Al Si Si Al Al Al Al Si Si Mo Mo Mo Mo Mo Mo Mo Mo Mo Mo Mo Mo Mo Mo Mo Mo Mo Mo Mo Mo Mo Mo Mo Mo Mo Mo Mo Mo Mo Mo Mo Mo Mo Mo Mo Mo Mo Mo Mo Mo Mo Mo Mo Mo Mo Mo Mo Mo Mo Mo Mo Mo Mo Mo Mo Mo Mo Mo Mo Mo Mo Mo Mo Mo Mo Mo Mo Mo Mo Mo Mo Mo", "substrate_atoms": 72, "positions_from_the_learned_potential_A": [[6.35, 8.01, 6.94], [2.1, 6.08, 6.92], [6.36, 1.52, 7.31], [2.1, 3.17, 7.31], [4.19, 7.02, 7.81], [8.45, 7.05, 7.81], [4.17, 9.37, 7.54], [8.43, 4.71, 7.54], [0.03, 0.02, 7.5], [4.28, 4.67, 7.5], [4.26, 2.34, 7.93], [0.02, 2.36, 7.93], [2.06, 7.97, 8.45], [6.31, 6.1, 8.44], [2.13, 1.18, 8.76], [6.38, 3.51, 8.75], [4.92, 7.91, 9.82], [0.66, 6.17, 9.82], [7.52, 8.16, 9.8], [3.28, 5.92, 9.8], [5.21, 1.23, 9.87], [0.96, 3.46, 9.87], [7.8, 1.49, 9.92], [3.55, 3.21, 9.92], [2.1, 8.08, 11.01], [6.35, 6.0, 11.0], [2.15, 1.5, 11.29], [6.4, 3.19, 11.29], [8.45, 7.04, 11.94], [4.2, 7.04, 11.94], [8.5, 0.0, 11.99], [4.25, 4.69, 11.99], [4.25, 0.0, 11.99], [8.5, 4.69, 11.99], [0.05, 2.35, 12.04], [4.3, 2.35, 12.04], [6.34, 7.93, 12.69], [2.09, 6.14, 12.69], [6.4, 1.28, 12.95], [2.15, 3.41, 12.95], [0.68, 7.9, 14.05], [4.92, 6.2, 14.04], [3.22, 8.09, 14.07], [7.47, 6.01, 14.06], [1.07, 1.26, 14.08], [5.32, 3.43, 14.08], [3.63, 1.47, 14.11], [7.88, 3.2, 14.1], [6.17, 8.18, 15.32], [1.92, 5.98, 15.36], [6.52, 1.62, 15.54], [2.26, 3.04, 15.53], [4.1, 7.09, 16.18], [8.33, 6.99, 16.22], [3.73, 0.09, 16.31], [8.06, 4.58, 16.19], [8.41, 0.0, 15.98], [4.12, 4.69, 15.97], [4.45, 2.34, 16.19], [0.21, 2.35, 16.19], [1.87, 7.89, 17.22], [6.17, 6.16, 17.03], [1.5, 0.95, 17.91], [5.76, 3.78, 17.84], [4.82, 7.89, 18.22], [0.0, 5.94, 18.34], [7.7, 8.31, 18.23], [3.36, 5.86, 18.17], [5.77, 0.92, 17.98], [1.51, 3.85, 17.96], [7.94, 2.39, 18.3], [3.68, 2.38, 18.3], [1.71, 3.98, 31.48], [1.71, 2.42, 29.27], [1.71, 3.98, 27.01], [1.71, 2.41, 24.73], [1.71, 3.96, 22.45], [1.71, 2.39, 20.17], [3.84, 5.55, 31.48], [3.84, 3.98, 29.27], [3.84, 5.55, 27.01], [3.84, 3.98, 24.73], [3.86, 5.52, 22.49], [3.85, 4.04, 20.16], [5.96, 3.98, 31.48], [5.96, 2.42, 29.27], [5.96, 3.98, 27.01], [5.96, 2.43, 24.72], [5.96, 4.0, 22.41], [5.96, 2.44, 20.15], [8.09, 5.55, 31.48], [8.09, 3.98, 29.27], [8.09, 5.55, 27.01], [8.08, 3.97, 24.74], [8.07, 5.52, 22.52], [8.08, 4.04, 20.17], [1.71, 7.11, 31.48], [1.71, 5.54, 29.27], [1.71, 7.11, 27.01], [1.71, 5.54, 24.75], [1.72, 7.1, 22.54], [1.72, 5.52, 20.25], [3.84, 8.67, 31.48], [3.84, 7.11, 29.27], [3.84, 8.67, 27.01], [3.84, 7.11, 24.76], [3.82, 8.68, 22.51], [3.81, 7.12, 20.39], [5.96, 7.11, 31.48], [5.96, 5.54, 29.27], [5.96, 7.11, 27.01], [5.96, 5.54, 24.76], [5.95, 7.1, 22.52], [5.97, 5.64, 19.93], [8.09, 8.67, 31.48], [8.09, 7.11, 29.27], [8.09, 8.67, 27.01], [8.08, 7.11, 24.76], [8.1, 8.7, 22.54], [8.1, 7.11, 20.47], [1.71, 0.85, 31.48], [1.71, 8.67, 29.27], [1.71, 0.86, 27.01], [1.71, 8.68, 24.77], [1.71, 0.84, 22.44], [1.69, 8.59, 20.06], [3.84, 2.42, 31.48], [3.84, 0.85, 29.27], [3.84, 2.42, 27.01], [3.83, 0.86, 24.74], [3.84, 2.41, 22.42], [3.82, 0.77, 20.19], [5.96, 0.85, 31.48], [5.96, 8.67, 29.27], [5.96, 0.86, 27.01], [5.96, 8.68, 24.75], [5.96, 0.88, 22.47], [5.97, 8.7, 20.28], [8.09, 2.42, 31.48], [8.09, 0.85, 29.27], [8.09, 2.42, 27.01], [8.09, 0.86, 24.74], [8.08, 2.42, 22.43], [8.1, 0.79, 20.19]], "relaxed_positions_A": [[6.35, 8.01, 6.94], [2.1, 6.08, 6.92], [6.36, 1.52, 7.31], [2.1, 3.17, 7.31], [4.19, 7.02, 7.81], [8.45, 7.05, 7.81], [4.17, 9.37, 7.54], [8.43, 4.71, 7.54], [0.03, 0.02, 7.5], [4.28, 4.67, 7.5], [4.26, 2.34, 7.93], [0.02, 2.36, 7.93], [2.06, 7.97, 8.45], [6.31, 6.1, 8.44], [2.13, 1.18, 8.76], [6.38, 3.51, 8.75], [4.92, 7.91, 9.82], [0.66, 6.17, 9.82], [7.52, 8.16, 9.8], [3.28, 5.92, 9.8], [5.21, 1.23, 9.87], [0.96, 3.46, 9.87], [7.8, 1.49, 9.92], [3.55, 3.21, 9.92], [2.1, 8.08, 11.01], [6.35, 6.0, 11.0], [2.15, 1.5, 11.29], [6.4, 3.19, 11.29], [8.45, 7.04, 11.94], [4.2, 7.04, 11.94], [8.5, 0.0, 11.99], [4.25, 4.69, 11.99], [4.25, 0.0, 11.99], [8.5, 4.69, 11.99], [0.05, 2.35, 12.04], [4.3, 2.35, 12.04], [6.34, 7.93, 12.69], [2.09, 6.14, 12.69], [6.4, 1.28, 12.95], [2.15, 3.41, 12.95], [0.67, 7.88, 14.07], [4.92, 6.2, 14.07], [3.22, 8.11, 14.09], [7.47, 5.98, 14.09], [1.06, 1.26, 14.1], [5.3, 3.43, 14.11], [3.62, 1.48, 14.16], [7.87, 3.19, 14.15], [6.18, 8.19, 15.32], [1.93, 5.95, 15.36], [6.48, 1.6, 15.6], [2.23, 3.08, 15.59], [4.09, 7.1, 16.22], [8.34, 6.99, 16.24], [3.76, 0.1, 16.36], [8.06, 4.58, 16.3], [8.42, 0.0, 16.01], [4.14, 4.69, 16.01], [4.41, 2.36, 16.23], [0.17, 2.33, 16.23], [1.9, 7.87, 17.21], [6.18, 6.2, 17.07], [1.47, 0.92, 17.97], [5.72, 3.83, 17.95], [4.81, 7.91, 18.29], [0.26, 6.03, 18.35], [7.67, 8.27, 18.25], [3.38, 5.86, 18.23], [5.75, 0.95, 18.04], [1.52, 3.8, 18.03], [7.91, 2.4, 18.33], [3.66, 2.36, 18.34], [1.77, 3.96, 31.55], [1.77, 2.4, 29.35], [1.77, 3.97, 27.08], [1.78, 2.4, 24.8], [1.78, 3.96, 22.54], [1.78, 2.38, 20.25], [3.9, 5.53, 31.55], [3.9, 3.96, 29.35], [3.9, 5.53, 27.08], [3.9, 3.96, 24.81], [3.92, 5.5, 22.57], [3.92, 4.02, 20.22], [6.03, 3.96, 31.55], [6.03, 2.4, 29.35], [6.03, 3.97, 27.08], [6.03, 2.42, 24.79], [6.03, 3.98, 22.49], [6.03, 2.42, 20.24], [8.15, 5.53, 31.55], [8.15, 3.96, 29.35], [8.15, 5.53, 27.08], [8.15, 3.96, 24.81], [8.14, 5.51, 22.58], [8.15, 4.04, 20.23], [1.77, 7.09, 31.55], [1.77, 5.53, 29.35], [1.77, 7.09, 27.08], [1.78, 5.52, 24.82], [1.78, 7.1, 22.58], [1.79, 5.51, 20.33], [3.9, 8.66, 31.55], [3.9, 7.09, 29.35], [3.9, 8.66, 27.08], [3.9, 7.09, 24.82], [3.89, 8.67, 22.58], [3.89, 7.1, 20.47], [6.03, 7.09, 31.55], [6.03, 5.53, 29.35], [6.03, 7.09, 27.08], [6.03, 5.53, 24.83], [6.03, 7.1, 22.57], [6.03, 5.6, 20.11], [8.15, 8.66, 31.55], [8.15, 7.09, 29.35], [8.15, 8.66, 27.08], [8.15, 7.09, 24.82], [8.17, 8.68, 22.59], [8.16, 7.08, 20.5], [1.77, 0.84, 31.55], [1.77, 8.65, 29.35], [1.77, 0.84, 27.08], [1.78, 8.67, 24.83], [1.78, 0.83, 22.51], [1.78, 8.6, 20.15], [3.9, 2.4, 31.55], [3.9, 0.84, 29.35], [3.9, 2.4, 27.08], [3.9, 0.84, 24.81], [3.9, 2.39, 22.51], [3.89, 0.75, 20.26], [6.03, 0.84, 31.55], [6.03, 8.65, 29.35], [6.03, 0.84, 27.08], [6.03, 8.67, 24.83], [6.04, 0.85, 22.54], [6.04, 8.68, 20.34], [8.15, 2.4, 31.55], [8.15, 0.84, 29.35], [8.15, 2.4, 27.08], [8.16, 0.84, 24.81], [8.16, 2.41, 22.51], [8.17, 0.78, 20.23]], "largest_force_eV_per_A": 0.049}, "run_times": ["structure search with the learned potential PET-MAD and D3 (144 atoms): 296 s on 16 vCPUs (AMD EPYC).", "r²SCAN+rVV10 relaxation of a slab in our DFT code, 5 runs (72 to 144 atoms): 48 to 426 s each on 16 vCPUs (AMD EPYC, Intel Xeon).", "r²SCAN+rVV10 single point of a slab in our DFT code, 5 runs (72 to 144 atoms): 58 to 343 s each on 16 vCPUs (AMD EPYC)."]}